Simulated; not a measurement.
{"material": "amorphous SiO₂/largely crystalline HfO₂ with an oxide layer of 75% Dy and 25% Cs", "family": "dipole layers between amorphous silica and largely crystalline hafnia", "design": {"dopant": "Dy", "codopant": "Cs", "share": 25}, "added_cations_1e14_per_cm2": {"Cs": 1.81, "Dy": 5.44}, "method": "Learned potentials made this structure. NEP89 quenched the two films, and PET-MAD relaxed them, and then, with every mass set to 25 u, melted the middle of the stack at 5000 K, held it at 3200 K for 4.5 ps, cooled it to 1400 K in 9 ps and then to 100 K, and relaxed it. r²SCAN in our DFT code at 500 eV (PAW, Γ point, dipole correction) then relaxed it for up to 12 steps, towards 0.12 eV/Å. Atoms tagged 0 stayed where the potentials put them, and those tagged 2 moved as one body. The undoped stacks' and crystalline oxides' values were calculated beforehand in our DFT code, with the same PAW files. A threshold shift is the vacuum step of a blank, which is the same stack with a layer of HfO₂, less this stack's. The learned potential is poor for open 4f shells, so it melted Y in place of Dy, and only the DFT relaxation tells the two apart. There Dy is trivalent, with its 4f electrons held in the core, so their levels are left out of the gap.", "check_against_measurements": "This method missed its check: for six elements, differences between mean shifts were 0.32 V off, where 0.25 was allowed and predicting no change gives 0.44. That supports a large change's direction, and not its size. The other quantities are unchecked. No measured shift was compared for Cs. Measured with Dy alone, in other stacks: about −0.25 V from a 1 nm cap, of which an unknown share reached the interface (Van Elshocht et al., Journal of Vacuum Science and Technology B 27, 209, 2009).", "limits": "There is no silicon channel, gate metal or fixed charge, and the layer was put at the interface by hand. The potentials have no explicit long-range electrostatics. PET-MAD's energies favour large dipoles more than r²SCAN's do, so it probably exaggerates differences between layers. The slab's free faces can set its gap. The melt's height is fixed by an assumed volume for each oxide, which the added thickness mostly repeats.", "note": "This is one small glass. Its step scatters from glass to glass by 0.6 to 1.2 V, depending on the layer, so only the mean of many is a prediction. A state's shares are as our DFT code divides it among the atoms, and another division would give other shares.", "caution": "Some of these results are doubtful; see the notes after them.", "zero_of_the_shifts": "The blank only adds HfO₂ to HfO₂, which should shift nothing, yet its vacuum step lies 0.26 ± 0.05 V from that of the stack with no layer, for an unknown cause. So the zero of these shifts is unsure by about that much, and those from the blank were mostly more negative than the measured ones.", "threshold_shift_of_all_cells_V": {"mean": -0.76, "standard_error": 0.079, "cells": 125, "mean_from_the_stack_with_no_layer": -0.489}, "r2SCAN": {"vacuum_step_hafnia_less_silica_eV": 0.997, "slab_gap_eV": 3.114, "highest_filled_state_shares": {"O": 0.96, "Si": 0.0, "Hf": 0.04, "Dy": 0.0, "Cs": 0.0}, "lowest_empty_state_shares": {"O": 0.63, "Si": 0.33, "Hf": 0.0, "Dy": 0.01, "Cs": 0.03}, "threshold_shift_V": -1.771, "largest_force_left_eV_per_angstrom": 0.108, "dopants": {"Cs": {"effective_coordination_number": 5.36, "oxygen_bond_angstrom": 3.066, "share_of_its_oxygens_on_Si": 0.91, "share_of_its_oxygens_on_Hf": 0.18}, "Dy": {"effective_coordination_number": 5.64, "oxygen_bond_angstrom": 2.304, "share_of_its_oxygens_on_Si": 0.59, "share_of_its_oxygens_on_Hf": 0.55}}, "Si_O_Si_bridges": 40, "oxygens_on_one_Si": 15, "O_O_bonds": 0}, "structure_from_the_learned_potentials": {"cell_angstrom": [10.5, 10.5, 30.0], "elements": "O O O O O O Si O O O O Si O Si O O O O O O Si Si O O O Si O O Si Si O O Si O O O Si Si O O O Si O Si O Si O O O O O Si Si Si O O Si Si O Si O Si O Si O O O Si O O O Si O O O Hf O O O Hf Hf Hf O O O Hf Hf O O O O O O O O O O O Hf O O Hf O Hf O Hf O O Hf Hf O O Hf O O Hf Hf Hf O O O O O Hf Hf Hf O O O O O O Hf O O O Hf Hf O O Hf Hf O O O Dy O O O O Cs Dy O Dy Dy Dy Cs O Dy O O O", "tags": "100011010110110101000100011010111101001101001011100110001101101100100010121122221211212212122221111112212112212121122112222121111212211211122212111111111111111111", "positions_angstrom": [[8.632, 3.336, 14.237], [0.661, 9.747, 8.371], [6.392, 0.08, 6.106], [7.056, 6.276, 7.996], [9.364, 6.283, 15.465], [6.73, 4.444, 10.038], [3.548, 4.322, 8.618], [2.542, 1.461, 12.364], [1.014, 5.761, 5.748], [1.239, 10.065, 10.922], [9.321, 3.112, 16.605], [2.032, 4.522, 6.047], [4.556, 4.017, 17.046], [6.591, 8.707, 9.99], [0.21, 8.219, 6.253], [8.754, 2.106, 9.668], [8.786, 9.761, 7.095], [3.377, 5.52, 9.724], [6.623, 9.384, 8.52], [3.448, 2.837, 9.265], [7.683, 5.137, 8.926], [8.543, 2.28, 15.417], [4.848, 4.446, 7.648], [6.923, 8.059, 6.17], [3.56, 4.6, 5.395], [10.362, 5.644, 9.571], [6.495, 7.534, 14.951], [0.083, 6.417, 8.159], [1.859, 9.616, 9.491], [8.781, 2.547, 8.12], [7.052, 1.816, 15.849], [7.601, 9.134, 11.077], [1.106, 0.761, 11.991], [4.155, 7.449, 16.301], [0.452, 0.403, 5.992], [3.019, 6.636, 12.076], [10.4, 6.648, 6.549], [6.131, 1.59, 6.673], [0.904, 6.328, 10.613], [1.903, 5.699, 14.593], [1.228, 3.154, 5.598], [2.501, 6.667, 10.49], [7.602, 1.926, 7.232], [0.953, 1.858, 6.559], [2.503, 8.129, 9.738], [5.069, 4.354, 6.041], [8.796, 5.955, 9.857], [5.339, 7.894, 10.47], [8.718, 3.813, 11.646], [2.431, 1.623, 7.168], [10.278, 2.245, 7.613], [2.931, 5.505, 13.362], [9.691, 2.975, 10.701], [3.51, 1.493, 8.36], [5.62, 2.829, 5.721], [5.017, 1.381, 7.827], [2.546, 2.667, 13.486], [7.159, 4.364, 11.686], [8.871, 6.285, 6.063], [5.136, 8.405, 15.396], [0.092, 4.041, 9.822], [7.275, 6.494, 6.404], [6.187, 3.365, 12.484], [0.59, 0.965, 14.773], [2.263, 4.556, 7.659], [8.531, 4.134, 7.988], [0.14, 1.933, 11.458], [10.399, 9.663, 6.925], [6.222, 5.468, 5.649], [3.064, 0.186, 9.17], [0.567, 0.091, 13.367], [7.186, 9.444, 6.985], [8.523, 3.907, 19.018], [3.989, 10.225, 24.593], [7.417, 1.37, 20.97], [9.073, 0.255, 20.338], [9.225, 2.579, 22.591], [7.485, 7.785, 24.547], [7.491, 10.228, 24.596], [5.736, 3.826, 24.175], [5.65, 6.319, 20.179], [7.488, 1.168, 23.07], [3.48, 3.079, 19.97], [6.903, 6.183, 18.295], [3.986, 2.532, 24.542], [2.373, 0.612, 19.999], [3.991, 6.412, 23.069], [9.238, 0.048, 22.782], [3.906, 5.918, 21.023], [3.986, 4.976, 24.601], [1.97, 7.738, 17.606], [2.231, 2.572, 22.59], [0.491, 4.972, 24.605], [9.233, 7.826, 22.59], [5.74, 0.049, 22.778], [7.64, 6.473, 20.813], [4.473, 5.514, 13.857], [8.059, 8.447, 17.26], [2.357, 4.542, 20.6], [7.464, 9.654, 19.56], [4.642, 8.815, 13.921], [5.741, 9.078, 24.168], [5.734, 2.576, 22.587], [10.33, 2.821, 18.333], [7.486, 4.977, 24.605], [8.253, 7.886, 19.145], [6.168, 2.034, 18.53], [0.481, 2.53, 24.546], [9.235, 3.827, 24.18], [3.69, 8.824, 17.973], [5.74, 5.297, 22.785], [4.148, 0.908, 20.966], [7.488, 6.416, 23.075], [3.621, 0.33, 18.253], [9.752, 6.436, 18.876], [2.242, 9.074, 24.168], [0.492, 6.41, 23.073], [9.378, 5.112, 20.358], [1.336, 3.856, 16.916], [2.247, 7.821, 22.583], [7.481, 2.534, 24.548], [3.995, 7.783, 24.541], [9.239, 5.3, 22.793], [1.073, 7.514, 19.411], [3.988, 1.163, 23.068], [6.505, 4.011, 17.938], [2.332, 9.114, 19.733], [4.915, 7.827, 19.139], [0.604, 6.197, 21.001], [0.496, 7.78, 24.54], [0.422, 3.796, 20.071], [2.24, 5.294, 22.783], [9.239, 9.079, 24.173], [0.487, 0.839, 20.905], [5.374, 9.572, 16.54], [0.489, 10.221, 24.599], [7.682, 6.656, 16.293], [5.528, 2.295, 20.43], [5.833, 4.314, 19.856], [2.236, 0.046, 22.779], [0.487, 1.162, 23.072], [2.237, 3.826, 24.175], [1.443, 1.658, 18.526], [5.741, 7.825, 22.583], [7.081, 5.828, 12.345], [2.839, 5.66, 16.882], [6.959, 4.765, 16.1], [3.733, 2.585, 14.567], [9.139, 1.14, 18.577], [2.237, 5.705, 19.013], [9.621, 7.829, 12.799], [2.969, 2.092, 16.985], [2.539, 4.074, 12.664], [7.096, 0.177, 17.552], [10.429, 4.47, 15.157], [5.758, 3.723, 14.592], [5.394, 0.679, 12.042], [1.04, 2.526, 14.201], [5.461, 7.19, 12.649], [9.524, 0.954, 15.232], [9.948, 8.862, 19.754], [1.709, 0.645, 15.826]]}, "structure_after_r2SCAN": {"cell_angstrom": [10.5, 10.5, 30.0], "elements": "O O O O O O Si O O O O Si O Si O O O O O O Si Si O O O Si O O Si Si O O Si O O O Si Si O O O Si O Si O Si O O O O O Si Si Si O O Si Si O Si O Si O Si O O O Si O O O Si O O O Hf O O O Hf Hf Hf O O O Hf Hf O O O O O O O O O O O Hf O O Hf O Hf O Hf O O Hf Hf O O Hf O O Hf Hf Hf O O O O O Hf Hf Hf O O O O O O Hf O O O Hf Hf O O Hf Hf O O O Dy O O O O Cs Dy O Dy Dy Dy Cs O Dy O O O", "tags": "100011010110110101000100011010111101001101001011100110001101101100100010121122221211212212122221111112212112212121122112222121111212211211122212111111111111111111", "positions_angstrom": [[8.813, 3.685, 14.031], [0.661, 9.747, 8.371], [6.392, 0.08, 6.106], [7.056, 6.276, 7.996], [9.399, 6.688, 15.281], [6.702, 4.488, 10.021], [3.548, 4.322, 8.618], [2.589, 1.647, 12.252], [1.014, 5.761, 5.748], [1.282, 10.117, 10.934], [9.319, 3.49, 16.415], [2.032, 4.522, 6.047], [4.55, 4.47, 16.714], [6.422, 8.632, 9.925], [0.21, 8.219, 6.253], [8.75, 2.083, 9.652], [8.786, 9.761, 7.095], [3.377, 5.536, 9.686], [6.623, 9.384, 8.52], [3.448, 2.837, 9.265], [7.683, 5.137, 8.926], [8.607, 2.643, 15.205], [4.848, 4.446, 7.648], [6.923, 8.059, 6.17], [3.56, 4.6, 5.395], [10.369, 5.644, 9.573], [6.486, 7.928, 14.714], [0.083, 6.417, 8.159], [1.851, 9.641, 9.493], [8.781, 2.547, 8.12], [7.087, 2.204, 15.556], [7.263, 9.008, 11.176], [1.183, 0.86, 11.974], [4.101, 7.879, 16.011], [0.452, 0.403, 5.992], [3.051, 6.827, 11.963], [10.4, 6.648, 6.549], [6.131, 1.59, 6.673], [0.93, 6.328, 10.587], [1.922, 5.976, 14.408], [1.228, 3.154, 5.598], [2.518, 6.715, 10.418], [7.602, 1.926, 7.232], [0.953, 1.858, 6.559], [2.455, 8.145, 9.629], [5.069, 4.354, 6.041], [8.805, 5.966, 9.832], [5.177, 7.755, 10.24], [8.684, 3.842, 11.545], [2.431, 1.623, 7.168], [10.278, 2.245, 7.613], [2.986, 5.722, 13.234], [9.682, 2.984, 10.673], [3.51, 1.493, 8.36], [5.62, 2.829, 5.721], [5.017, 1.381, 7.827], [2.585, 2.874, 13.367], [7.164, 4.473, 11.675], [8.871, 6.285, 6.063], [5.104, 8.808, 15.121], [0.094, 4.038, 9.786], [7.275, 6.494, 6.404], [6.171, 3.527, 12.488], [0.643, 1.243, 14.717], [2.263, 4.556, 7.659], [8.531, 4.134, 7.988], [0.134, 1.942, 11.408], [10.399, 9.663, 6.925], [6.222, 5.468, 5.649], [3.064, 0.186, 9.17], [0.675, 0.254, 13.379], [7.186, 9.444, 6.985], [8.436, 4.383, 18.764], [3.854, 10.795, 24.27], [7.285, 1.88, 20.655], [8.938, 0.704, 20.091], [9.09, 3.148, 22.269], [7.35, 8.355, 24.225], [7.356, 10.798, 24.273], [5.601, 4.396, 23.853], [5.532, 6.822, 19.892], [7.353, 1.737, 22.748], [3.422, 3.682, 19.59], [6.814, 6.666, 18.012], [3.852, 3.102, 24.22], [2.247, 0.972, 19.776], [3.856, 6.982, 22.747], [9.103, 0.618, 22.459], [3.789, 6.429, 20.708], [3.85, 5.545, 24.278], [1.856, 8.19, 17.226], [2.096, 3.142, 22.268], [0.356, 5.542, 24.282], [9.098, 8.396, 22.267], [5.605, 0.619, 22.456], [7.531, 6.995, 20.514], [4.515, 5.781, 13.74], [7.959, 8.926, 16.977], [2.26, 5.047, 20.321], [7.31, 10.127, 19.292], [4.625, 9.111, 13.614], [5.606, 9.647, 23.845], [5.599, 3.145, 22.265], [10.285, 3.221, 18.16], [7.351, 5.547, 24.282], [8.138, 8.384, 18.873], [6.072, 2.537, 18.222], [0.346, 3.1, 24.223], [9.1, 4.397, 23.857], [3.559, 9.292, 17.63], [5.605, 5.866, 22.463], [3.99, 1.48, 20.666], [7.353, 6.985, 22.753], [3.599, 0.768, 18.066], [9.6, 6.901, 18.542], [2.107, 9.644, 23.845], [0.357, 6.979, 22.75], [9.281, 5.623, 20.102], [1.324, 4.264, 16.737], [2.112, 8.391, 22.261], [7.346, 3.104, 24.225], [3.86, 8.353, 24.218], [9.104, 5.87, 22.47], [0.926, 7.96, 19.009], [3.853, 1.733, 22.745], [6.562, 4.511, 17.74], [2.196, 9.521, 19.396], [4.758, 8.264, 18.787], [0.457, 6.74, 20.674], [0.362, 8.35, 24.217], [0.322, 4.308, 19.829], [2.105, 5.864, 22.46], [9.104, 9.648, 23.85], [0.339, 1.339, 20.605], [5.296, 10.034, 16.2], [0.354, 10.791, 24.276], [7.696, 7.083, 16.069], [5.411, 2.816, 20.124], [5.774, 4.821, 19.605], [2.101, 0.616, 22.456], [0.352, 1.732, 22.75], [2.102, 4.396, 23.853], [1.388, 2.074, 18.332], [5.606, 8.394, 22.261], [7.144, 5.965, 12.26], [2.828, 6.084, 16.648], [7.028, 5.163, 15.876], [3.739, 2.807, 14.475], [9.028, 1.594, 18.338], [2.096, 6.199, 18.716], [9.675, 8.107, 12.71], [2.984, 2.565, 16.879], [2.628, 4.278, 12.541], [6.971, 0.638, 17.305], [10.453, 4.844, 15.006], [5.687, 4.001, 14.584], [5.499, 0.902, 11.962], [1.08, 2.764, 14.056], [5.546, 7.407, 12.52], [9.559, 1.286, 15.093], [9.819, 9.354, 19.444], [1.751, 0.977, 15.792]]}, "notes_on_the_results": {"known_limit": "Where our DFT code holds a lanthanide's 4f shell in the core, it uses pslibrary's PAW files with an added f projector. That projector was set by agreement with VASP, so a repeat in VASP isn't wholly independent. "}, "run_times": ["melt and quench of 2 cells with the learned potential PET-MAD, 64 runs (162 atoms): 1,912 to 5,877 s each on 4 vCPUs (AMD EPYC, Intel Xeon).", "r²SCAN relaxation in our DFT code, 126 runs (162 atoms): 134 to 1,678 s each on 16 vCPUs (AMD EPYC, Intel Xeon).", "HSE06 single point in our DFT code, 4 runs (162 atoms): 499 to 772 s each on 16 vCPUs (AMD EPYC)."]}